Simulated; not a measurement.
{"formula": "NiRh2Zn", "space_group": "P4/mmm", "property": "relaxed structure and formation energy", "method": {"name": "r²SCAN", "program": "dft", "known_error": "On magnetic metals in our tests, it missed measured formation enthalpies by 0.08 eV per atom and volumes by 2% on average. Its competing phases and elements may have used any of our builds. Put on one zero, their energies agreed within 0.13 meV per atom in nine of ten, but about one magnetic run in fifty ended in another state."}, "notes": ["A learned potential took the relaxation's first steps, and DFT finished it. No distortion of lower symmetry was looked for, except any that an order of spins or orbitals brings, so the crystal may be unstable against one.", "The hull is built from a list of measured and predicted phases of these elements, in the same method. Most of those were relaxed by a learned potential and then loosely by DFT, which in a few left the potential's cell as it was.", "In our tests the cohesive energies of 22 transition metals missed by 0.4 eV per atom on average, and a compound carries its elements' errors in proportion.", "The states at the Fermi level are averaged over about 0.1 eV.", "The formation energy is relative to ferromagnetic fcc Ni, fcc Rh and hcp Zn.", "r²SCAN can give a metal moments that are too large, or that the real one lacks, and can choose the wrong order."], "structure": {"cell": {"a": 4.146, "c": 2.982}, "sites": [["Ni", "1a", 0, 0, 0], ["Rh", "2e", 0, 0.5, 0.5], ["Zn", "1c", 0.5, 0.5, 0]], "relaxed_in": "r²SCAN", "before_relaxation": {"source": "a calculated one from the Alexandria database", "space_group": "P4/mmm", "cell": {"a": 4.094, "c": 3.161}, "sites": [["Ni", "1a", 0, 0, 0], ["Rh", "2e", 0, 0.5, 0.5], ["Zn", "1c", 0.5, 0.5, 0]]}}, "values": {"formation_energy_eV_per_atom": -0.168, "energy_above_hull_meV_per_atom": 50, "cohesive_energy_eV_per_atom": 4.42, "band_gap_eV": 0.0, "states_at_fermi_level_per_eV_per_atom": 0.65, "unenhanced_sommerfeld_coefficient_mJ_per_K2_per_mol_of_atoms": 1.53, "density_g_per_cm3": 10.69, "volume_Å3_per_atom": 12.82, "magnetic_order": "antiferromagnetic", "kind_of_order_is_decided_in_this_method": true, "net_moment_μB_per_formula_unit": 0.0, "dimensions_of_bonding": 3, "is_polar": false, "nearest_neighbours_Å": {"Ni–Rh": 2.55, "Rh–Zn": 2.55}, "neighbours": {"Ni": "8 Rh at 2.55 Å, 4 Zn at 2.93 Å and 2 Ni at 2.98 Å", "Rh": "4 Ni at 2.55 Å, 4 Zn at 2.55 Å and 6 Rh (4 at 2.93 and 2 at 2.98 Å)", "Zn": "8 Rh at 2.55 Å, 4 Ni at 2.93 Å and 2 Zn at 2.98 Å"}, "lowest_mixture_of_other_formulas": [{"formula": "RhZn", "space_group": "Pm-3m", "share_of_atoms": 0.5, "formation_energy_eV_per_atom": -0.436, "structure_is_from": "the Materials Project"}, {"formula": "Ni4Rh", "space_group": "I4/m", "share_of_atoms": 0.312, "formation_energy_eV_per_atom": -0.002, "structure_is_from": "Alexandria"}, {"formula": "Rh", "share_of_atoms": 0.188}], "energy_above_that_mixture_meV_per_atom": 50}, "notes_on_the_results": {"notes": ["Another structure of this formula, one built by analogy with a form of FeRh₂Zn, in space group Fm-3m, lies 21 meV per atom below the crystal. That structure has a formation energy of −0.189 eV per atom and 12.9 Å³ per atom, and is listed with 4 atoms in its primitive cell. On its own mesh of k-points, that structure's gap is zero in r²SCAN."]}, "run_times": {"relaxation_and_ground_state": ["The learned potential PET-OMat, first guess at the structure, which DFT may not use (4 atoms): 9 s on 4 vCPUs (AMD EPYC).", "r²SCAN single point, 20 runs: from 5 s (4 atoms, 160 k-points, spin-polarised) to 27 s (8 atoms, 792 k-points, spin-polarised) on 4 vCPUs (Intel Xeon), summing to 4.3 min.", "r²SCAN single point (8 atoms, 2,016 k-points, spin-polarised): 19 s on 16 vCPUs (Intel Xeon).", "r²SCAN relaxation, 3 runs (4 atoms, spin-polarised): from 17 s to 24 s (both of those: 700 k-points, 6 steps) on 4 vCPUs (Intel Xeon), summing to 62 s.", "r²SCAN relaxation, 6 runs: from 12 s (8 atoms, 384 k-points, spin-polarised, 6 steps) to 63 s (4 atoms, 4,032 k-points, spin-polarised, 10 steps) on 16 vCPUs (Intel Xeon), summing to 3.1 min.", "r²SCAN single point with band energies (8 atoms, 792 k-points, bands at 213 k-points, spin-polarised): 25 s on 16 vCPUs (Intel Xeon).", "Together these used 83 vCPU-minutes."]}}